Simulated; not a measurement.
{"formula": "Sr2(O2)Br3", "space_group": "C2/m", "property": "magnetic ordering temperature, exchange couplings and magnons", "method": {"name": "r²SCAN linear response, with a classical Monte Carlo", "program": "The DFT code and UppASD 6.0.2", "known_error": "Our tests had too few crystals with such spins to give its error."}, "notes": ["The spins are turned slightly, with all the electrons free to relax, and the energy is mapped on E = −Σ J e·e over pairs of unit vectors, so a positive J favours parallel spins.", "The response is on a k-mesh of 60 points, with 152 empty bands and a smearing of 0.05 eV.", "The Curie–Weiss temperature is much rougher than an ordering temperature, and can have the wrong sign where couplings compete.", "With the same couplings, quantum spins S would have mean-field and Curie–Weiss temperatures (S + 1)/S times as large as these classical ones.", "The remaining notes are on the crystal's structure and ground state.", "Where the moments lie on non-metals, the gap in r²SCAN+rVV10 can be far narrower than a hybrid functional's.", "r²SCAN+rVV10 can choose the wrong magnetic order, or give one to a crystal that really has none."], "caution": "Some of these results are doubtful; see the notes after them.", "structure": {"cell": {"a": 13.707, "b": 4.519, "c": 5.993, "beta": 89.69}, "sites": [["Sr", "4i", 0.3709, 0, 0.737], ["O", "4g", 0, 0.3517, 0], ["Br", "2c", 0, 0, 0.5], ["Br", "4i", 0.281, 0, 0.2449]], "relaxed_in": "r²SCAN+rVV10", "starting_structure": "a calculated one from the Alexandria database"}, "values": {"neel_temperature_K": null}, "ground_state": {"method": "r²SCAN+rVV10", "program": "dft", "energy_above_hull_meV_per_atom": 55, "magnetic_order": "antiferromagnetic"}, "notes_on_the_results": {"notes": ["None of the figures below is given as a value, since its spins lie on molecules or small clusters, whose atoms turn together, and the model takes each atom for a spin of its own.", "In this calculation it is an insulator. Its spins are O 0.50 μB, with what they induce around them.", "The chief couplings in meV, each with the first atom's number of such neighbours and how their spins lie: O–O +247.6 (1 at 1.34 Å, parallel), +0.03 (1 at 3.18 Å, parallel), +0.07 (2 at 4.52 Å, parallel), −0.07 (4 at 7.51 Å, opposed).", "All of one atom's couplings add up to: O +248 meV. In such a sum each counts as positive where it favours this order. The model fades them out between 7 and 14 Å, and each sum is of the faded ones, though the chief couplings are given whole. In the model, parallel spins lie 0.59 meV per spin above this order, with the structure held.", "In the model this order is stable against every small turn, so no spiral, canting or other order lies lower.", "In a classical Monte Carlo (UppASD) it is disordered even at a twenty-fifth of the 961 K of mean field, so no ordering temperature or magnons are given. Its couplings of over a twentieth of the strongest join the spins only into small groups. The Curie–Weiss temperature is +956 K for these classical spins."]}, "run_times": {"this_property": ["r²SCAN single point (14 atoms, 40 k-points, spin-polarised, light settings): 14 s on 4 vCPUs (Intel Xeon).", "r²SCAN single point with exchange couplings (14 atoms, 60 k-points, spin-polarised): 3.2 min on 16 vCPUs (Intel Xeon).", "UppASD, classical Heisenberg Monte Carlo temperature scan with the model's ground state and spin waves (4 spins and 232 couplings per cell, supercells of some thousands of spins): 8 s on 16 vCPUs (AMD EPYC).", "Together these used 54 vCPU-minutes."]}}